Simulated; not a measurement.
{"fragment": "CCHCCHCC", "formula": "C6H2", "face": "Ru(10-15)", "about": "Part of a network of reactions for the thermal atomic layer deposition of Ru on itself. The slab was cut from the crystal at rev-vdW-DF2's lattice (a = 2.711, c = 4.276 Å), and is 7.2 Å thick, with its lowest 50% of atoms held. It has narrow (0001) terraces, between steps of both close-packed sorts. In rev-vdW-DF2's tests of this slab with Cl, CO and an adatom, a finer k-mesh than the energies' moved an energy of adsorption by up to 0.01 eV (0.6%), a wider cell (where the site was the same) by 0.01 eV (0.6%), and more held layers by 0.13 eV (7.0%), where the percentages are of those energies' mean size.", "method": "Plane-wave PAW DFT. rev-vdW-DF2 made the structures and vibrations, from starts that learned potentials proposed, and r²SCAN+rVV10, optB88-vdW and RPBE are single points on those structures. optB88-vdW is close kin to rev-vdW-DF2, so their agreement shows little, and RPBE has no dispersion, so it binds large fragments too weakly. A star marks what is adsorbed. Each fragment is alone in its cell on a clean face, where a film that grows is crowded and rough. Energies are electronic, with no zero-point energy unless they say so. The slab is Ru80, with its lowest 40 atoms held, in a cell of 1.35 nm² by 22.5 Å, with a dipole correction. Its k-mesh is 2×2 shifted for structures and 3×3 for energies, which are extrapolated from a Gaussian smearing of 0.2 eV. Each energy had a search for lower electronic states. rev-vdW-DF2's also tested for a magnet, and the other methods have spin only where it found one. Free molecules and solids were relaxed in rev-vdW-DF2 too, in cells and meshes of their own, and each method has one cutoff for them and the slab. Atoms count as bonded within 1.22 times the sum of their covalent radii plus 0.1 Å, and hollows of different stacking aren't told apart. Wavenumbers are with the slab held still, so by the reduced mass the stretch of a bond to one of its atoms is too low, by up to about half where that atom is much the lighter.", "search": "The learned potential PET-MAD relaxed 112 starts, which were made by docking it at random sites. It then tried 96 changes to the lowest. Another learned potential relaxed 144 more starts. DFT relaxed 5 of the proposed structures.", "known_errors": ["Against 9 binding energies of H, O and small molecules on Ru, Rh and Ir, derived from measurements, the mean absolute error was 0.33 eV (29% of the mean size) in rev-vdW-DF2, 0.49 (43%) in r²SCAN+rVV10, 0.33 (29%) in optB88-vdW and 0.29 (25%) in RPBE. In rev-vdW-DF2, all of them were too strong. RPBE's error is mostly that of NH₃ and two alkanes, which it binds too weakly or not at all. In rev-vdW-DF2, 7 differences between them of over 0.2 eV (0.61 on average) were 25% off, and 100% had the right sign. So rev-vdW-DF2 missed our pass mark (0.2 eV and 25%, with differences under 50% off and 85% right in sign). Trends between faces are barely tested. No measured case had a halogen, a precursor or a large ligand, or was on Mo or a compound.", "A random 75 early fragments were searched again, about three times as hard and from another seed. In rev-vdW-DF2 that found a state over 0.1 eV lower (3% of a mean formation energy) in 6 of them, by at most 0.8 eV. The larger ones among them had had about 50 to 65 starts on PET-MAD, where later ones have 112."], "first_starts_that_became_something_else_on_PET-MAD": {"CHC(C)CHCC*": 1, "cyclo[C(CHCC)CCH]*": 1, "cyclo[CCCCHCCH]*": 1}, "formation_energy_eV": {"reaction": "6 CH4(g) → CCHCCHCC* + 11 H2(g)", "rev-vdW-DF2": 6.01, "r²SCAN+rVV10": 6.68, "optB88-vdW": 6.32, "RPBE": 8.26, "range": "2.25 eV, 33% of their mean size (0.67 eV without RPBE)", "signs": "agree"}, "in_rev-vdW-DF2": {"bonded": "C to 4 Ru; C to 2 Ru (×2); C to 1 Ru (×2); C to 3 Ru", "bonds_to_the_slab_Å": {"C1–Ru(s)": [2.03, 2.1, 2.37, 2.45], "C2–Ru(s)": [2.08, 2.19], "C3–Ru(s)": [2.37], "C5–Ru(s)": [2.13, 2.19], "C6–Ru(s)": [2.24], "C8–Ru(s)": [1.99, 2.04, 2.37]}, "own_bonds_Å": {"C1–C2": 1.38, "C2–C3": 1.42, "C3–H4": 1.1, "C3–C5": 1.45, "C5–C6": 1.43, "C6–H7": 1.1, "C6–C8": 1.44}, "bader_charge_e": -1.5, "bader_charges_e": {"C1": -0.42, "C2": -0.33, "C3": -0.05, "H4": 0.06, "C5": -0.25, "C6": -0.09, "H7": 0.06, "C8": -0.48}, "work_function_eV": {"clean": 4.87, "with_it": 4.64}, "d_band_centre_of_the_bonded_atoms_when_clean_eV": -1.42, "largest_move_of_a_slab_atom_Å": 0.14, "wavenumbers_cm-1": "158 243 291 307 331 360 380 405 423 463 485 559 614 766 797 967 1069 1103 1174 1272 1350 1452 2996 2999", "poses_and_their_eV_above_it_on_the_structures_mesh": [["C to 4 Ru; C to 2 Ru (×2); C to 1 Ru (×2); C to 3 Ru", 0.0], ["C to 3 Ru; C to 2 Ru (×2); C to 1 Ru (×2); C to 4 Ru", 0.01], ["C to 4 Ru; C to 2 Ru (×2); C to 1 Ru (×2); C to 3 Ru", 0.02], ["C to 3 Ru (×2); C to 2 Ru (×2); C to 1 Ru (×2)", 0.38]], "structure_Å": "C1 0.00 0.00 0.23; C2 -0.26 -1.33 0.52; C3 0.19 -2.44 1.27; H4 0.42 -2.35 2.34; C5 0.10 -3.76 0.66; C6 0.56 -4.97 1.27; H7 0.82 -5.09 2.33; C8 0.73 -6.01 0.31; Ru(s) -0.74 1.05 -1.43; Ru(s) -0.51 -1.64 -1.52; Ru(s) 1.53 1.29 -0.11; Ru(s) 1.84 -1.46 -0.11; Ru(s) -0.20 -4.29 -1.37; Ru(s) 2.12 -4.15 -0.10; Ru(s) 0.13 -7.03 -1.36; Ru(s) 2.47 -6.86 -0.14"}, "run_times": ["a search for a fragment's poses with the learned potential PET-MAD (88 atoms): 571 s on 16 vCPUs (Intel Xeon).", "relaxations with a learned potential, and not DFT (88 atoms): 17 s on one shared H100.", "rev-vdW-DF2 relaxation of a slab, 6 runs (80 to 88 atoms): 45 to 678 s each on 16 vCPUs (AMD EPYC, Intel Xeon).", "rev-vdW-DF2 single point on a slab, with a search for lower electronic states, 3 runs (80 to 88 atoms): 29 to 736 s each on 16 vCPUs (AMD EPYC, Intel Xeon).", "r²SCAN+rVV10 single point on a slab, with a search for lower electronic states, 2 runs (80 to 88 atoms): 156 to 234 s each on 16 vCPUs (AMD EPYC).", "optB88-vdW single point on a slab, with a search for lower electronic states, 2 runs (80 to 88 atoms): 54 to 101 s each on 16 vCPUs (AMD EPYC).", "RPBE single point on a slab, with a search for lower electronic states, 2 runs (80 to 88 atoms): 37 to 98 s each on 16 vCPUs (AMD EPYC, Intel Xeon).", "rev-vdW-DF2 force constants of an adsorbate by finite differences in the DFT code, 2 runs (88 atoms): 514 to 569 s each on 16 vCPUs (AMD EPYC)."]}